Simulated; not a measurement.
{"formula": "MgHg2S3", "space_group": "Cmc2_1", "property": "point defect", "of": {"defect": "Mg vacancy"}, "method": {"name": "r²SCAN+rVV10 supercell at one k-point, searched from several starting structures in PBEsol, corrected for its size, and set against HSE06's band edges", "program": "VASP 6.6.1, with our DFT code for the band edges and the permittivity, and pydefect 0.10.1 for the correction"}, "notes": ["Charges from +4 to −2 were calculated, in a supercell of 48 atoms whose images lie 9.8 Å apart. There, at one mean-value k-point, away from Γ, VASP relaxed 42 defect structures with PBEsol, and then, with r²SCAN+rVV10, the best at each charge that the defect held. A relaxation stops, often at its first step in the second functional, once it is predicted to gain under 4 meV more in the first or 8 meV in the second, and that gain is counted. One that runs out of steps may have up to 50 meV left. The size correction (after Kumagai and Oba) uses a static permittivity of 12.3 to 14.3 by axis.", "Only the nearest neighbours are listed, so longer bonds may be left out.", "The remaining notes are on the crystal's structure and ground state.", "Without spin–orbit coupling, a narrow gap in r²SCAN+rVV10 of a compound of Sb, Te, Hg or Tl can be too wide as well as too narrow."], "caution": "Some of these results are doubtful; see the notes after them.", "values": {"host_band_gap_eV": 1.75, "stable_charges": [4, 2, 0, -2], "further_charges_may_be_stable": true, "transition_levels": [{"charges": "+4/+2", "above_valence_band_eV": 0.41, "below_conduction_band_eV": 1.34}, {"charges": "+2/0", "above_valence_band_eV": 0.83, "below_conduction_band_eV": 0.92}, {"charges": "0/-2", "above_valence_band_eV": 1.01, "below_conduction_band_eV": 0.74}], "formation_energy_with_fermi_level_at_valence_band_top_eV": {"+4": -0.88, "+2": -0.06, "+1": 1.08, "0": 1.6, "-2": 3.62}, "formation_energy_with_fermi_level_in_mid_gap_eV": 1.6, "growth_for_these_energies": {"favours_the_defect": "most", "chemical_potentials_from_elements_at_0_K_eV": {"Mg": -3.38}, "in_equilibrium_with": ["the phases into which the crystal would decompose, in its place", "solid MgS from the Materials Project", "solid MgS₂ (structure by analogy)"]}, "opposite_growth": {"chemical_potentials_from_elements_at_0_K_eV": {"Mg": -2.92}, "in_equilibrium_with": ["the phases into which the crystal would decompose, in its place", "elemental Hg", "solid HgS from the Materials Project", "solid MgS from the Materials Project"], "adds_to_formation_energy_eV": 0.47}}, "structure": {"cell": {"a": 12.297, "b": 7.113, "c": 6.719}, "sites": [["Mg", "4a", 0, 0.1656, 0], ["Hg", "8b", 0.1652, 0.3282, 0.4989], ["S", "4a", 0, 0.1514, 0.3625], ["S", "8b", 0.1608, 0.3306, 0.8799]], "relaxed_in": "r²SCAN+rVV10", "starting_structure": "a calculated one from the Alexandria database"}, "ground_state": {"method": "r²SCAN+rVV10", "program": "our DFT code", "energy_above_hull_meV_per_atom": 53, "magnetic_order": "none"}, "notes_on_the_results": {"notes": ["Aligned by the mean electrostatic potential, HSE06's valence-band top lies 0.37 eV below r²SCAN+rVV10's, and its conduction-band bottom 0.25 eV above r²SCAN+rVV10's, whose gap is 1.13 eV with the supercell's settings. These values leave out spin–orbit coupling, which narrows the ground state's gap by 0.03 eV. Unless it is said below, a deep level stays put while those edges move, so its depth changes by that edge's shift.", "The level (+4/+2) takes more than one electron at once, and there the charge +3 lies at most 0.41 eV higher (which is what a free hole adds to the charge of +2), so the size of any negative U isn't known. The level (+2/0) takes more than one electron at once (negative U), and there the charge +1 lies 0.31 eV higher. The level (0/−2) takes more than one electron at once (negative U), and there the charge −1 lies 0.27 eV higher with its hole self-trapped (and its self-interaction taken out).", "At a charge of −2, its 4 nearest S (at first 2.44 Å away) move about 0.2 Å inwards. At a charge of 0, one S atom nearby moves 1.0 Å towards the site, and then has 1 S at 2.08 Å, while one other S atom moves 0.9 Å. At a charge of +2, one S atom nearby moves 2.1 Å, into the empty site, and then has 2 S at 2.08 Å. At a charge of +4, one S atom nearby moves 2.1 Å, into the empty site, and then has 2 S at 1.98 to 2.11 Å, while one other S atom moves 2.0 Å towards the site, and 4 atoms have between them formed 3 S–S bonds of 1.98 to 2.11 Å.", "These energies put the crystal 53 meV per atom above its competing phases of other formulas, so it is taken as level with them, which narrows the chemical potentials' range or fixes them.", "The following capture's numbers are only for information, and aren't settled, since one of its two states is never stable. At a charge of −1 the defect can capture an electron from the conduction-band bottom, which frees 1.01 eV. The atoms then move, by 5.9 amu^½ Å in mass-weighted distance, and give 0.31 eV to phonons, so the emission peaks at 0.69 eV. Of that relaxation, 0.10 eV is the correction for the cell's size, mostly for the ions' polarisation beyond it. The motion and its forces are only those within the cell. By the forces that set off that motion, the phonons' mean energy is 20 meV, and so the Huang–Rhys factor is 15. That makes the band 0.19 eV wide at half its height in the cold, and 0.31 eV at 300 K. The two states' parabolas cross 0.38 eV up, which is the classical barrier to capture without light. Any error in HSE06's gap passes into these energies. This capture is at the level (−1/−2), 0.74 eV above the valence-band top and 1.01 eV below the conduction-band bottom. That isn't among the levels above, since the state at a charge of −1 misses being stable by 0.27 eV where it comes nearest. In that state the hole traps itself. 49% of its orbital is on one S, with 6% on another S nearby. The first S's bond to Mg, of 2.42 Å, lengthens by 0.06 Å, and its 2 bonds to Hg, of 2.48 Å, lengthen by 0.08 Å. The S moves 0.27 Å relative to those neighbours.", "At a charge of +2 at least one starting structure didn't settle, or rearranged the whole cell, and is left out. At a charge of 0 or above, the vacancy's holes can bond the anions around it in many ways. So further starting structures brought those anions together, or moved one towards the empty site. The most promising new structures, if any, were also relaxed in r²SCAN+rVV10, and count where it finds them clearly lower. A still lower one isn't ruled out.", "With the Fermi level at the valence-band top, the formation energy is 2.88 eV at a charge of −1. By these runs that charge is never stable.", "With the Fermi level less than 0.22 eV above the valence-band top its energy is below zero, so it would form until it had pushed the Fermi level back. No growth is in equilibrium with so unstable a crystal. Its own atoms' chemical potentials are on average 0.05 eV higher than those that are used, and one element's may be many times that, which would shift the formation energies, but not the levels."], "on_the_method": {"known_error": "This sort of defect wasn't checked systematically, but donors' levels deeper than 0.1 eV were 0.4 eV from measured ones on average, and anion vacancies' 0.6 eV; formation energies were 0.5 eV off for Schottky and Frenkel pairs, nearly all in halides, and a like calculation of neutral oxygen vacancies was 0.8 eV off."}}, "run_times": {"this_property": ["Our DFT code, r²SCAN single point, 2 runs (12 atoms): 12 s (36 k-points) and 14 s (128 k-points) on 4 vCPUs (AMD EPYC).", "Our DFT code, r²SCAN single point with band energies, 2 runs (12 atoms, 36 k-points): 11 s (bands at 4 k-points) and 29 s (bands at 57 k-points) on 4 vCPUs (AMD EPYC).", "Our DFT code, HSE06 single point (12 atoms, 64 k-points): 79 s on 16 vCPUs (AMD EPYC).", "Our DFT code, r²SCAN single point with band energies (12 atoms, 64 k-points, bands at 4 k-points): 18 s on 4 vCPUs (AMD EPYC).", "Our DFT code, r²SCAN DFPT Γ-point phonons, permittivity and Born charges with their ground state (12 atoms, 96 k-points, 288-point k-mesh for the density and further k-points of its own for the field's response): 2.7 min on 16 vCPUs (AMD EPYC).", "pydefect, finite-size charge corrections, 44 runs: 2 to 4 s each on 4 vCPUs, summing to 1.8 min.", "Its runs, timed or not, include those on the perfect crystal, and any on an element, but not those behind its hull of competing phases."]}}